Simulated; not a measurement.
{"formula": "SrAgF4", "space_group": "I4/mcm", "property": "orbital make-up of the electronic states", "method": {"name": "r²SCAN, with Löwdin's projections of the states", "program": "our DFT code", "known_error": "In our tests on 61 crystals, our DFT code and VASP agreed within 0.05 eV on a centre and 1 point on a share nine times in ten, but another choice of orbitals often changes a share by 10 to 60% of itself, and typically moves a centre by 0.1 eV, or by 0.3 for an early metal's d and 0.7 for a metal's p."}, "notes": ["Our DFT code projects the states on free atoms' orbitals, made orthogonal by Löwdin's method, and our own script averages over energy, so counts and shares are approximate.", "A shell's centre is the mean energy of the middle 80% of its filled states, over all its element's atoms, and its marks are the means around their 10% and 90% points. Its count includes its share of the bonds, so a formally empty shell has one too.", "What a shell has below the lowest energy that is counted, as in the 2s bands of N, O and F, is left out, so its count can be short.", "Energies are from the valence-band top, and states are counted down to −12 eV. A shell may have gaps between its marks, so its centre is a mean and needn't be a level. Weight in a distant band can pull a mark far out, and the centre too.", "The shares of the highest filled and the lowest empty state are means over any states that are degenerate with them. Those within 0.3 eV can differ, since a flatter band nearby can outweigh that state.", "The rest of the states lies in shells that aren't named, such as most elements' outer s, or in no orbital, as between the atoms. Most metals' empty p shells aren't projected on, so their neighbours' counts and shares take in part of that weight.", "The empty d shell of Sr is projected on for the shares, and not for the counts.", "The d shell of Sr is wide enough to take in part of the neighbours' states, so its weight in the filled states can be too high.", "The remaining notes are on the crystal's structure and ground state.", "r²SCAN can choose the wrong magnetic order, or give one to a crystal that really has none."], "caution": "The crystal's structure or ground state is in some doubt; see the notes after the results.", "structure": {"cell": {"a": 5.756, "c": 11.136}, "sites": [["Ag", "4d", 0, 0.5, 0], ["Sr", "4a", 0, 0, 0.25], ["F", "16l", 0.1873, 0.6873, 0.129]], "relaxed_in": "r²SCAN", "starting_structure": "a calculated one, made by putting other elements into a structure from the Materials Project or the Crystallography Open Database and relaxing it with the learned potential PET-OMat"}, "values": {"filled_shells": {"Ag 4d": {"electrons_per_atom": 9.3, "centre_eV": -2.38, "lower_mark_eV": -4.6, "upper_mark_eV": -0.8}, "F 2p": {"electrons_per_atom": 5.7, "centre_eV": -2.86, "lower_mark_eV": -4.4, "upper_mark_eV": -1.4}}, "shares_within_0.3_eV_of_the_valence_band_top_percent": {"F 2p": 51, "Ag 4d": 46, "Sr 4d": 1, "the rest": 2}, "shares_within_0.3_eV_of_the_conduction_band_bottom_percent": {"Ag 4d": 58, "F 2p": 38, "Sr 4d": 1, "the rest": 3}, "shares_of_the_highest_filled_state_percent": {"F 2p": 52, "Ag 4d": 45, "the rest": 2}, "shares_of_the_lowest_empty_state_percent": {"Ag 4d": 59, "F 2p": 37, "Sr 4d": 2, "the rest": 3}}, "ground_state": {"method": "r²SCAN", "program": "our DFT code", "energy_above_hull_meV_per_atom": 0, "magnetic_order": "antiferromagnetic"}, "notes_on_the_results": {"notes": ["The remaining notes are on the crystal's structure and ground state.", "Without a U, the gap in r²SCAN of a compound with moments on an open d shell can be several times too narrow."]}, "run_times": {"this_property": ["Our DFT code, r²SCAN single point with density of states, 2 runs (24 atoms, 75 k-points, 500-point k-mesh for the density of states, spin-polarised): 39 to 45 s each on 16 vCPUs (AMD EPYC).", "Of these, the runs added for the analysis of the shells (methods run: r²SCAN) used 12 vCPU-minutes.", "Of these, the runs added for the analysis of the band edges (methods run: r²SCAN) used 10 vCPU-minutes.", "A calculation may also rest on runs that weren't added for it."]}}